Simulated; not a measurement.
{"formula": "AgIn2AsS2", "space_group": "I-4m2", "property": "point defect", "of": {"defect": "Gd on Ag's site"}, "method": {"name": "HSE06 supercell at one k-point, with the atoms held where r²SCAN+rVV10 left them after a search in PBEsol, and corrected for its size, with the 4f electrons of Gd held in the core, as many as Gd³⁺ has", "program": "VASP 6.6.1, with our DFT code for the band gap and the permittivities, and pydefect 0.10.1 for the correction", "known_error": "This sort of defect wasn't checked systematically, but donors' levels deeper than 0.1 eV were 0.3 eV from measured ones on average, and anion vacancies' 0.5 eV; any level at which the 4f shell of Gd gains or loses an electron is missing, and so is any charge that needs one."}, "notes": ["A shallow level's depth isn't the hybrid's own, since the model takes its mass and permittivity from the study in r²SCAN.", "The remaining notes are on the crystal's structure and ground state.", "r²SCAN+rVV10 puts Cu's and Ag's filled d levels too high, so such a compound's gap is typically 0.6 to 1.1 eV too narrow, and can close."], "caution": "Some of these results are doubtful; see the notes after them.", "structure": {"cell": {"a": 4.153, "c": 17.762}, "sites": [["Ag", "2a", 0, 0, 0], ["In", "4e", 0, 0, 0.3378], ["As", "2c", 0, 0.5, 0.25], ["S", "4f", 0, 0.5, 0.5826]], "relaxed_in": "r²SCAN+rVV10", "starting_structure": "a calculated one, made by putting other elements into a structure from the Materials Project or the Crystallography Open Database and relaxing it with the learned potential PET-OMat"}, "values": {"host_band_gap_eV": 0.8, "stable_charges": [2, 1, 0], "further_charges_may_be_stable": true, "transition_levels": [{"charges": "+2/+1", "above_valence_band_eV": 0.76, "below_conduction_band_eV": 0.04, "kind": "shallow donor"}, {"charges": "+1/0", "above_valence_band_eV": 0.8, "below_conduction_band_eV": 0.0, "kind": "shallow donor"}]}, "ground_state": {"method": "r²SCAN+rVV10", "program": "our DFT code", "energy_above_hull_meV_per_atom": 54, "magnetic_order": "none"}, "notes_on_the_results": {"notes": ["Charges from +2 to 0 were calculated, in a supercell of 54 atoms whose images lie 12.5 Å apart. There, at one mean-value k-point, away from Γ, VASP relaxed ten defect structures with PBEsol, and then, with r²SCAN+rVV10, the best at each charge that the defect held. A relaxation stops, often at its first step in the second functional, once it is predicted to gain under 4 meV more in the first or 8 meV in the second, and that gain is counted. One that runs out of steps may have up to 50 meV left. The size correction (after Kumagai and Oba) uses a static permittivity of 9.9 to 12.2 by axis, from our DFT code's perturbation theory with r²SCAN. That functional gives this crystal a direct gap of only 0.28 eV, so the permittivity is a rough one, from a coarse k-mesh that avoids the points of high symmetry.", "VASP then ran HSE06 on two of the defect's structures and on the perfect cell, with the atoms held. Those are the states that were stable in r²SCAN or might become so, and the hybrid hasn't tested any other charge. The valence-band top is the perfect cell's highest level, moved by r²SCAN's step from its k-point to the true top, and the gap of 0.8 eV is HSE06's by our DFT code.", "As the Fermi level rises through the gap, the defect's charge goes from +2 to +1, then 0. (+2/+1) is shallow: no deeper state of its electron was found, and a hydrogen-like model with a calculated band mass of 0.093 free-electron masses binds it by roughly 0.039 eV. (+1/0) is shallow: no deeper state of its electron was found, and a hydrogen-like model with a calculated band mass of 0.093 free-electron masses binds it by under 0.01 eV. No negative state was found to be stable in the gap.", "Counting from the valence-band top, the study from r²SCAN+rVV10's energies, in the same gap, has (+2/+1) shallow, about 0.039 eV from the conduction-band bottom by a hydrogen-like model; (+1/0) shallow, under 0.01 eV from the conduction-band bottom by a hydrogen-like model.", "At a charge of +2, it has 4 S at 2.64 Å, where Ag had 4 S at 2.54 Å.", "In HSE06 some of the charge is in a band at a charge of +1, so that state is left out.", "The 4f electrons of Gd are held in the core, so any band edge, level or trapping that they would bring is left out. No run was made at a negative charge, since the search stops where PBEsol shows no level of the defect's own for more electrons, so such a state isn't ruled out.", "These further numbers aren't settled. A state at a charge of +1 isn't counted, since some of the charge is in a band. If it is counted, then by HSE06's own states, at +2 and +1, (+2/+1) lies 0.59 eV inside the conduction band. The energy of so spread an electron depends on the cell. At its one k-point, the perfect crystal's lowest empty level lies 1.07 eV above the conduction-band bottom, and the electron gains up to 0.09 eV by exchange with itself.", "With so narrow a gap in r²SCAN the bands are far from parabolic, so the band mass is rough, and so is a shallow level's depth. Only the nearest neighbours are listed, so longer bonds may be left out."]}, "run_times": {"this_property": ["Our DFT code, r²SCAN single point, 2 runs (6 atoms): 6 s (64 k-points) and 10 s (243 k-points) on 4 vCPUs (Intel Xeon).", "Our DFT code, r²SCAN single point with band energies, 3 runs (6 atoms, 144 k-points): from 9 s (bands at 3 k-points) to 32 s (bands at 87 k-points) on 4 vCPUs, summing to 57 s.", "Our DFT code, HSE06 single point, 2 runs (6 atoms, 147 k-points): 35 to 60 s each on 16 vCPUs (AMD EPYC).", "Our DFT code, HSE06 single point with band energies (6 atoms, 147 k-points, bands at 3 k-points): 84 s on 16 vCPUs (AMD EPYC).", "Our DFT code, r²SCAN single point with band energies (6 atoms, 147 k-points, bands at 4 k-points): 7 s on 4 vCPUs (AMD EPYC).", "Our DFT code, r²SCAN DFPT permittivity and Born charges with their ground state (6 atoms, 64 k-points): 3.4 min on 4 vCPUs (AMD EPYC).", "Our DFT code, r²SCAN DFPT Γ-point phonons with their ground state (6 atoms, 64 k-points): 12 min on 4 vCPUs (AMD EPYC).", "pydefect, finite-size charge corrections, 8 runs: 2 s each on 4 vCPUs (AMD EPYC), summing to 16 s.", "Its runs, timed or not, include those on the perfect crystal, and the semilocal search for the defect's structures."]}}